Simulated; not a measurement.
{"formula": "Sr3CaAu", "space_group": "Cm", "property": "plasma frequency and Fermi velocity", "method": {"name": "r²SCAN", "program": "Our DFT code and BoltzTraP2 26.3.1", "known_error": "In our tests on 28 metals, its plasma frequencies missed the measured ones by 13% in the median and were mostly too high, most of all in the magnets Fe and FeSn, at 1.7 and 2.6 times the measured."}, "notes": ["BoltzTraP2 interpolated the bands from 1202 irreducible k-points. The sums over the Fermi surface are at 300 K, without spin–orbit coupling. The plasma frequency is Drude's, unscreened. All electrons are taken to have one mean free path λ, which isn't calculated. Correlations that make electrons heavier are left out.", "These are the figures of the magnetic order that is given, and can change much with that order.", "The remaining notes are on the crystal's structure and ground state.", "r²SCAN can give a metal moments that are too large, or that the real one lacks, and can choose the wrong order."], "caution": "The crystal's structure or ground state is in some doubt; see the notes after the results.", "structure": {"cell": {"a": 13.967, "b": 4.213, "c": 16.278, "beta": 116.95}, "sites": [["Sr", "2a", 0, 0, 0], ["Sr", "2a", 0.0067, 0, 0.6164], ["Sr", "2a", 0.2124, 0, 0.4717], ["Sr", "2a", 0.3265, 0, 0.7416], ["Sr", "2a", 0.6687, 0, 0.8786], ["Sr", "2a", 0.6677, 0, 0.2428], ["Ca", "2a", 0.3505, 0, 0.1313], ["Ca", "2a", 0.46, 0, 0.3849], ["Au", "2a", 0.0026, 0, 0.2671], ["Au", "2a", 0.659, 0, 0.5887]], "relaxed_in": "r²SCAN", "starting_structure": "a calculated one from the Alexandria database"}, "values": {"plasma_frequency_eV": 1.7, "rms_fermi_velocity_1e5_m_per_s": 2.31, "resistivity_times_mean_free_path_1e-16_ohm_m2": 44.8, "lowest_plasma_frequency_eV": 1.47, "highest_plasma_frequency_eV": 1.89, "resistivity_times_mean_free_path_along_best_axis_1e-16_ohm_m2": 39.6, "resistivity_times_mean_free_path_along_worst_axis_1e-16_ohm_m2": 55.5, "spin_polarisation_of_current_percent": -11}, "ground_state": {"method": "r²SCAN", "program": "our DFT code", "energy_above_hull_meV_per_atom": 16, "magnetic_order": "ferromagnetic", "kind_of_order_is_decided_in_this_method": false}, "repeats": [{"of": "a sum over the Fermi surface", "report": ["Fermi surface at 300 K, on the structure that our DFT code relaxed, by BoltzTraP2 on VASP's bands in r²SCAN without spin–orbit coupling.", "The plasma frequency is 1.91 eV at 11° from c, 1.74 along b and 1.42 at 11° from the normal to the bc plane, with a root mean square of 1.70. The root-mean-square velocity is 2.35 × 10⁵ m/s.", "With one mean free path for all electrons, the resistivity times that path is 39.5 × 10⁻¹⁶ Ω m² at 14° from c, 41.5 along b and 59.5 at 14° from the normal to the bc plane, with a harmonic mean of 45.3.", "The mean plasma frequency is 1.12 eV for the majority spin and 1.28 eV for the minority spin, which add in squares. In this sum the two have 0.41 and 0.44 states per eV and atom, with root-mean-square velocities of 2.23 and 2.46 × 10⁵ m/s. With one relaxation time, the current's spin polarisation is 12%, in favour of the minority spin.", "Each run chooses its own uniform k-mesh, which here has 4,608 points, so part of any difference from another run may be the mesh's."], "run_times": {"this_calculation": ["BoltzTraP2, band interpolation and Boltzmann transport, 4 runs (10 atoms): from 3 s (18 bands, 64 irreducible k-points) to 13 s (18 bands, 1,202 irreducible k-points) on 4 vCPUs (AMD EPYC), summing to 24 s."]}}], "notes_on_the_results": {"notes": ["The plasma frequency is 1.89 eV at 12° from c, 1.70 along b and 1.47 at 12° from the normal to the bc plane, with a root mean square of 1.70.", "The resistivity times λ is 39.6 × 10⁻¹⁶ Ω m² at 16° from c, 42.1 along b and 55.5 at 16° from the normal to the bc plane, with a harmonic mean of 44.8.", "The mean plasma frequency is 1.13 eV for the majority spin and 1.27 eV for the minority spin, which add in squares. In these sums the two spins have 0.43 and 0.45 states per eV and atom, with root-mean-square velocities of 2.20 and 2.41 × 10⁵ m/s. With one relaxation time, the current's spin polarisation is 11%, in favour of the minority spin.", "The remaining notes are on the crystal's structure and ground state.", "The crystal's relaxation moved far from the starting structure.", "The magnetic order is undecided, since no order with opposed spins was tried."]}, "run_times": {"this_property": ["Our DFT code, r²SCAN single point with band energies, 8 runs (10 atoms, 216 k-points, spin-polarised): from 3.2 min (bands at 157 k-points) to 6.0 min (bands at 320 k-points) on 16 vCPUs (AMD EPYC), summing to 34 min.", "BoltzTraP2, band interpolation and Boltzmann transport, 4 runs (10 atoms, 18 bands): from 3 s (157 irreducible k-points) to 11 s (1,202 irreducible k-points) on 4 vCPUs (AMD EPYC), summing to 22 s.", "Together these used 9.1 vCPU-hours."]}}